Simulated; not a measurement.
{"formula": "Ca3Au4Zn4", "space_group": "Immm", "property": "relaxed structure and formation energy", "method": {"name": "r²SCAN", "program": "our DFT code", "known_error": "On alloys and other crystals with few anions or none in our tests, it missed measured formation enthalpies by 0.05 eV per atom and volumes by 1.5% on average. Its competing phases and elements may have used any of our builds. Put on one zero, their energies agreed within 0.13 meV per atom in nine of ten, but about one magnetic run in fifty ended in another state."}, "notes": ["A learned potential took the relaxation's first steps, and DFT finished it. No distortion of lower symmetry was looked for, except any that an order of spins or orbitals brings, so the crystal may be unstable against one.", "The values with spin–orbit coupling rest on a further run, with no atom moved. All the others leave it out. In our tests on six compounds, our DFT code and VASP differed by 0.01 eV per atom on average in the coupling's effect on the formation energy.", "The hull is built from a list of measured and predicted phases of these elements, in the same method. Most of those were relaxed by a learned potential and then loosely by DFT, which in a few left the potential's cell as it was.", "In our tests the cohesive energies of 22 transition metals missed by 0.4 eV per atom on average, and a compound carries its elements' errors in proportion.", "The states at the Fermi level are averaged over about 0.1 eV.", "A label such as Ca1 counts that element's sites, in the structure's order.", "The formation energy is relative to fcc Ca, fcc Au and hcp Zn."], "structure": {"cell": {"a": 3.888, "b": 4.388, "c": 27.241}, "sites": [["Ca", "2a", 0, 0, 0], ["Ca", "4j", 0.5, 0, 0.3539], ["Au", "4i", 0, 0, 0.449], ["Au", "4j", 0.5, 0, 0.1907], ["Zn", "4i", 0, 0, 0.2542], ["Zn", "4j", 0.5, 0, 0.0972]], "relaxed_in": "r²SCAN", "before_relaxation": {"source": "a calculated one from the Alexandria database", "space_group": "Immm", "cell": {"a": 3.829, "b": 4.465, "c": 27.865}, "sites": [["Ca", "2a", 0, 0, 0], ["Ca", "4j", 0.5, 0, 0.3547], ["Au", "4i", 0, 0, 0.4495], ["Au", "4j", 0.5, 0, 0.1892], ["Zn", "4i", 0, 0, 0.2561], ["Zn", "4j", 0.5, 0, 0.0963]]}}, "values": {"formation_energy_eV_per_atom": -0.594, "energy_above_hull_meV_per_atom": 25, "cohesive_energy_eV_per_atom": 2.94, "band_gap_eV": 0.0, "states_at_fermi_level_per_eV_per_atom": 0.41, "unenhanced_sommerfeld_coefficient_mJ_per_K2_per_mol_of_atoms": 0.96, "density_g_per_cm3": 8.36, "volume_Å3_per_atom": 21.12, "magnetic_order": "none", "formation_energy_with_spin_orbit_eV_per_atom": -0.607, "band_gap_with_spin_orbit_eV": 0.0, "states_at_fermi_level_with_spin_orbit_per_eV_per_atom": 0.41, "dimensions_of_bonding": 3, "is_polar": false, "nearest_neighbours_Å": {"Au–Zn": 2.53, "Ca–Au": 3.17}, "neighbours": {"Ca1": "8 Au at 3.24 Å and 4 Zn at 3.29 Å", "Ca2": "6 Au (4 at 3.17 and 2 at 3.24 Å) and 6 Zn (4 at 3.22 and 2 at 3.34 Å)", "Au1": "2 Zn at 2.53 Å, 1 Au at 2.78 Å and 6 Ca at 3.24 Å", "Au2": "5 Zn (1 at 2.55, 2 at 2.60 and 2 at 2.66 Å) and 4 Ca at 3.17 Å", "Zn1": "4 Au (2 at 2.60 and 2 at 2.66 Å), 4 Zn at 2.94 Å and 2 Ca at 3.34 Å", "Zn2": "3 Au (2 at 2.53 and 1 at 2.55 Å) and 6 Ca (4 at 3.22 and 2 at 3.29 Å)"}, "shortest_distances_of_other_pairs_Å": {"Ca–Ca": 3.89}, "lowest_mixture_of_other_formulas": [{"formula": "CaAuZn", "space_group": "Pnma", "share_of_atoms": 0.409, "formation_energy_eV_per_atom": -0.66, "structure_is_by_analogy": true}, {"formula": "CaAu2Zn4", "space_group": "P4_2/mnm", "share_of_atoms": 0.318, "formation_energy_eV_per_atom": -0.439, "structure_is_from": "Alexandria"}, {"formula": "Ca2Au3Zn", "space_group": "Cm", "share_of_atoms": 0.273, "formation_energy_eV_per_atom": -0.729, "structure_is_from": "OQMD"}], "energy_above_that_mixture_meV_per_atom": 14}, "notes_on_the_results": {"notes": ["The crystal lies 25 meV per atom above another structure of this formula, one built by analogy with a form of Ca₃Au₄Cd₄, in space group Immm too but with its atoms arranged differently. That structure has a formation energy of −0.619 eV per atom and 20.4 Å³ per atom, and is listed with 11 atoms in its primitive cell. On its own mesh of k-points, that structure's gap is zero in r²SCAN.", "The relaxed crystal is itself among the listed phases, one from Alexandria.", "No lower state came from starting with parallel spins."]}, "run_times": {"relaxation_and_ground_state": ["The learned potential PET-MAD, first guess at the structure, which DFT may not use (11 atoms): 15 s on 4 vCPUs (AMD EPYC).", "Our DFT code, r²SCAN single point, 5 runs (11 atoms): from 11 s (144 k-points, light settings) to 30 s (392 k-points) on 4 vCPUs (AMD EPYC), summing to 1.7 min.", "Our DFT code, r²SCAN relaxation, 2 runs (11 atoms, 5 steps): 17 s (192 k-points) and 19 s (392 k-points) on 16 vCPUs (AMD EPYC).", "Our DFT code, r²SCAN single point with band energies (11 atoms, 200 k-points, bands at 174 k-points): 15 s on 16 vCPUs (AMD EPYC).", "Our DFT code, r²SCAN single point with density of states (11 atoms, 128 k-points, 1,024-point k-mesh for the density of states): 16 s on 16 vCPUs (AMD EPYC).", "Our DFT code, r²SCAN+SOC single point with density of states (11 atoms, 128 k-points, 1,024-point k-mesh for the density of states): 40 s on 16 vCPUs (AMD EPYC).", "Together these used 36 vCPU-minutes."]}}